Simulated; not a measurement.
{"formula": "SrYbH2Cl2", "space_group": "P4mm", "property": "band gap", "method": {"name": "HSE06, without phonons or spin–orbit coupling, but for the values that name the coupling", "program": "dft", "known_error": "In our tests on two compounds of divalent ytterbium, HSE06's gap without spin–orbit coupling was 0.3 and 0.85 eV narrower than the measured one."}, "notes": ["HSE06's band edges were sought on its k-mesh, at points where the ground state's bands lie at or near their edges, and where its own levels pointed to a narrower gap. So a place that symmetry doesn't fix is usually taken from those bands, and is only rough.", "The change that spin–orbit coupling makes to the gap is from HSE06 made self-consistent with it.", "HSE06 puts ytterbium's filled 4f levels too high, so a gap that starts from them is too narrow, and far too narrow with the coupling.", "Coordinates of k are in the reciprocal axes of the conventional cell.", "The remaining notes are on the crystal's structure and ground state.", "r²SCAN binds trivalent Yb too weakly, by about 0.6 eV for each Yb atom beyond its usual error, and divalent YbCl₂ by 0.4, in our tests against measurement.", "r²SCAN puts ytterbium's filled 4f states too high, so the real gap may be much wider than r²SCAN's.", "The ground state's two gaps alone don't show whether spin–orbit coupling has inverted the bands."], "values": {"band_gap_eV": 2.64, "gap_type": "indirect", "valence_top_at": "near k = (0.12, 0.12, 0.5)", "conduction_bottom_at": "Z", "least_direct_gap_eV": 2.67, "least_direct_gap_at": "Z", "band_gap_with_spin_orbit_eV": 2.02, "gap_type_with_spin_orbit": "indirect, but nearly direct", "least_direct_gap_with_spin_orbit_eV": 2.04}, "structure": {"cell": {"a": 3.939, "c": 6.896}, "sites": [["Sr", "1a", 0, 0, 0], ["Yb", "1b", 0.5, 0.5, 0.3983], ["H", "2c", 0.5, 0, 0.212], ["Cl", "1a", 0, 0, 0.5436], ["Cl", "1b", 0.5, 0.5, 0.8376]], "relaxed_in": "r²SCAN", "starting_structure": "a calculated one from the Open Quantum Materials Database"}, "ground_state": {"method": "r²SCAN", "program": "dft", "energy_above_hull_meV_per_atom": 44, "band_gap_eV": 0.53, "band_gap_with_spin_orbit_eV": 0.13, "magnetic_order": "none"}, "notes_on_the_results": {"notes": ["At their nearest, the two edges' k-points lie 0.28 Å⁻¹ apart."]}, "run_times": {"this_property": ["HSE06 single point (6 atoms, 128 k-points): 37 s on 16 vCPUs (Intel Xeon).", "HSE06+SOC single point with band energies (6 atoms, 128 k-points, bands at 1 k-point): 2.2 min on 16 vCPUs (Intel Xeon).", "Together these used 46 vCPU-minutes."]}}